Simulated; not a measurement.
{"series": "exchange with a surface group, as the reaction changes (crystal: GaN; face: (0001)-2×2 with N adatoms; cover of the other sites: H; at a surface N adatom)", "what_changes": "the reaction", "about": "These values are gathered from the members' own records, and the series may have further members that aren't given here. A pair of members is compared in the methods that have both. The methods disagree on it if two put it in opposite orders, each by more than any stated margin, and it's otherwise too close to tell if one is within that margin. Signs are counted likewise. A percentage is null where the mean size is within the margin. Agreement between methods doesn't show that they're right.", "quantities": [{"quantity": "the barrier from the lowest earlier minimum on the surface to the saddle, in eV", "methods_and_checks": ["Plane-wave PAW DFT on slabs in the DFT code, with no zero-point terms. A learned potential proposed the structures, r²SCAN+rVV10 converged them, and any other method is a single point on those. This sort of step hasn't been checked against measurements. Where 17 of our saddles' energies from the gas were set against experiments, mostly for small molecules on silicon and metals, r²SCAN+rVV10 was off by 0.38 eV on average (70% of their mean size), and too low in 16. On the same structures the error was 0.30 eV (55%) in rev-vdW-DF2, 0.28 eV (51%) in RPBE. RPBE has no dispersion term, so can put a state that dispersion binds, as it does a large adsorbed molecule, far too high. The methods' agreement is therefore also counted without it."], "members": [{"member": "Al(CH₃)₃(g) + H* → Al(CH₃)₂* + CH₄(g)", "note": "Its own record lists a doubt.", "r²SCAN+rVV10": 0.94, "HSE06-D3(BJ)": 1.0, "rev-vdW-DF2": 0.85, "RPBE": 0.82, "ωB97M-V": 1.17}, {"member": "AlCl₃(g) + H* → AlCl₂* + HCl(g)", "note": "The path rises with no saddle."}, {"member": "B(C₂H₅)₃(g) + H* → B(C₂H₅)₂* + C₂H₆(g)", "note": "Its own record lists a doubt. Its barrier is out of a deeper well, in which a ligand has passed to the surface.", "r²SCAN+rVV10": 1.6, "HSE06-D3(BJ)": 1.68, "rev-vdW-DF2": 1.43, "RPBE": 1.47, "ωB97M-V": 1.86}, {"member": "Ga(CH₃)₃(g) + H* → Ga(CH₃)₂* + CH₄(g)", "note": "Its own record lists a doubt. Its barrier is out of a deeper well, in which a ligand has passed to the surface.", "r²SCAN+rVV10": 1.8, "HSE06-D3(BJ)": 1.88, "rev-vdW-DF2": 1.71, "RPBE": 1.71, "ωB97M-V": 1.98}, {"member": "GaCl₃(g) + H* → GaCl₂* + HCl(g)", "note": "Its own record lists a doubt. Its saddle is very loose, or another motion's.", "r²SCAN+rVV10": 3.3, "HSE06-D3(BJ)": 3.36, "rev-vdW-DF2": 2.96, "RPBE": 2.82, "ωB97M-V": 3.39}, {"member": "GeH₄(g) + H* → GeH₃* + H₂(g)", "r²SCAN+rVV10": 1.77, "HSE06-D3(BJ)": 1.76, "rev-vdW-DF2": 1.74, "RPBE": 1.72, "ωB97M-V": 1.95}, {"member": "In(CH₃)₃(g) + H* → In(CH₃)₂* + CH₄(g)", "r²SCAN+rVV10": 1.33, "HSE06-D3(BJ)": 1.45, "rev-vdW-DF2": 1.31, "RPBE": 1.4, "ωB97M-V": 1.54}, {"member": "Mg(C₅H₅)₂(g) + H* → MgC₅H₅* + C₅H₆(g)", "note": "Only a part of the step has a saddle."}, {"member": "SiH₂Cl₂(g) + H* → SiH₂Cl* + HCl(g)", "note": "Only a later part of the step has a saddle."}, {"member": "SiH₄(g) + H* → SiH₃* + H₂(g)", "note": "No path was found."}, {"member": "Zn(C₂H₅)₂(g) + H* → ZnC₂H₅* + C₂H₆(g)", "note": "Its own record lists a doubt.", "r²SCAN+rVV10": 1.46, "HSE06-D3(BJ)": 1.5, "rev-vdW-DF2": 1.45, "RPBE": 1.4, "ωB97M-V": 1.64}], "agreement": {"margin": 0.03, "all methods but RPBE": {"on_each_member's_sign": {"agree": 7, "disagree": 0}, "on_each_pair's_order": {"agree": 19, "disagree": 0, "too_close_to_tell": 2}}, "all methods": {"on_each_member's_sign": {"agree": 7, "disagree": 0}, "on_each_pair's_order": {"agree": 18, "disagree": 0, "too_close_to_tell": 3}}, "HSE06-D3(BJ) against r²SCAN+rVV10": {"on_each_member's_sign": {"agree": 7, "disagree": 0}, "on_each_pair's_order": {"agree": 20, "disagree": 0, "too_close_to_tell": 1}, "mean_difference": 0.0614, "mean_absolute_difference_as_percent_of_the_mean_size": 3.7, "mean_absolute_difference_in_changes_between_members_as_percent_of_their_mean_size": 5.9}, "rev-vdW-DF2 against r²SCAN+rVV10": {"on_each_member's_sign": {"agree": 7, "disagree": 0}, "on_each_pair's_order": {"agree": 19, "disagree": 0, "too_close_to_tell": 2}, "mean_difference": -0.107, "mean_absolute_difference_as_percent_of_the_mean_size": 6.1, "mean_absolute_difference_in_changes_between_members_as_percent_of_their_mean_size": 16.2}, "ωB97M-V against r²SCAN+rVV10": {"on_each_member's_sign": {"agree": 7, "disagree": 0}, "on_each_pair's_order": {"agree": 20, "disagree": 0, "too_close_to_tell": 1}, "mean_difference": 0.19, "mean_absolute_difference_as_percent_of_the_mean_size": 10.9, "mean_absolute_difference_in_changes_between_members_as_percent_of_their_mean_size": 7.7}, "RPBE against r²SCAN+rVV10": {"on_each_member's_sign": {"agree": 7, "disagree": 0}, "on_each_pair's_order": {"agree": 19, "disagree": 0, "too_close_to_tell": 2}, "mean_difference": -0.123, "mean_absolute_difference_as_percent_of_the_mean_size": 8.2, "mean_absolute_difference_in_changes_between_members_as_percent_of_their_mean_size": 22.4}}}, {"quantity": "the largest rise on the whole way from the reactants to the products, any desorption included, in eV", "methods_and_checks": ["Plane-wave PAW DFT on slabs in the DFT code, with no zero-point terms. A learned potential proposed the structures, r²SCAN+rVV10 converged them, and any other method is a single point on those. This sort of step hasn't been checked against measurements. Where 17 of our saddles' energies from the gas were set against experiments, mostly for small molecules on silicon and metals, r²SCAN+rVV10 was off by 0.38 eV on average (70% of their mean size), and too low in 16. On the same structures the error was 0.30 eV (55%) in rev-vdW-DF2, 0.28 eV (51%) in RPBE. RPBE has no dispersion term, so can put a state that dispersion binds, as it does a large adsorbed molecule, far too high. The methods' agreement is therefore also counted without it."], "members": [{"member": "Al(CH₃)₃(g) + H* → Al(CH₃)₂* + CH₄(g)", "note": "Its own record lists a doubt.", "r²SCAN+rVV10": 0.94, "HSE06-D3(BJ)": 1.0, "rev-vdW-DF2": 0.85, "RPBE": 0.85, "ωB97M-V": 1.17}, {"member": "AlCl₃(g) + H* → AlCl₂* + HCl(g)", "note": "No saddle was found. Its own record lists a doubt.", "r²SCAN+rVV10": 3.8, "HSE06-D3(BJ)": 3.85, "rev-vdW-DF2": 3.34, "RPBE": 2.7, "ωB97M-V": 3.96}, {"member": "B(C₂H₅)₃(g) + H* → B(C₂H₅)₂* + C₂H₆(g)", "note": "Its own record lists a doubt. Its barrier is out of a deeper well, in which a ligand has passed to the surface.", "r²SCAN+rVV10": 1.6, "HSE06-D3(BJ)": 1.68, "rev-vdW-DF2": 1.43, "RPBE": 1.47, "ωB97M-V": 1.86}, {"member": "Ga(CH₃)₃(g) + H* → Ga(CH₃)₂* + CH₄(g)", "note": "Its own record lists a doubt. Its barrier is out of a deeper well, in which a ligand has passed to the surface.", "r²SCAN+rVV10": 1.8, "HSE06-D3(BJ)": 1.88, "rev-vdW-DF2": 1.71, "RPBE": 1.71, "ωB97M-V": 1.98}, {"member": "GaCl₃(g) + H* → GaCl₂* + HCl(g)", "note": "Its own record lists a doubt.", "r²SCAN+rVV10": 3.79, "HSE06-D3(BJ)": 3.86, "rev-vdW-DF2": 3.35, "RPBE": 2.82, "ωB97M-V": 3.85}, {"member": "GeH₄(g) + H* → GeH₃* + H₂(g)", "r²SCAN+rVV10": 1.77, "HSE06-D3(BJ)": 1.76, "rev-vdW-DF2": 1.74, "RPBE": 1.97, "ωB97M-V": 1.95}, {"member": "In(CH₃)₃(g) + H* → In(CH₃)₂* + CH₄(g)", "r²SCAN+rVV10": 1.33, "HSE06-D3(BJ)": 1.45, "rev-vdW-DF2": 1.31, "RPBE": 1.43, "ωB97M-V": 1.54}, {"member": "Mg(C₅H₅)₂(g) + H* → MgC₅H₅* + C₅H₆(g)", "note": "Its own record lists a doubt.", "r²SCAN+rVV10": 1.74, "HSE06-D3(BJ)": 1.81, "rev-vdW-DF2": 1.44, "RPBE": 1.94, "ωB97M-V": 1.88}, {"member": "SiH₂Cl₂(g) + H* → SiH₂Cl* + HCl(g)", "note": "Only a later part of the step has a saddle."}, {"member": "SiH₄(g) + H* → SiH₃* + H₂(g)", "note": "No path was found."}, {"member": "Zn(C₂H₅)₂(g) + H* → ZnC₂H₅* + C₂H₆(g)", "note": "Its own record lists a doubt.", "r²SCAN+rVV10": 1.46, "HSE06-D3(BJ)": 1.5, "rev-vdW-DF2": 1.45, "RPBE": 1.94, "ωB97M-V": 1.64}], "agreement": {"margin": 0.03, "all methods but RPBE": {"on_each_member's_sign": {"agree": 9, "disagree": 0}, "on_each_pair's_order": {"agree": 30, "disagree": 1, "too_close_to_tell": 5}}, "all methods": {"on_each_member's_sign": {"agree": 9, "disagree": 0}, "on_each_pair's_order": {"agree": 27, "disagree": 6, "too_close_to_tell": 3}}, "HSE06-D3(BJ) against r²SCAN+rVV10": {"on_each_member's_sign": {"agree": 9, "disagree": 0}, "on_each_pair's_order": {"agree": 33, "disagree": 0, "too_close_to_tell": 3}, "mean_difference": 0.0622, "mean_absolute_difference_as_percent_of_the_mean_size": 3.2, "mean_absolute_difference_in_changes_between_members_as_percent_of_their_mean_size": 3.6}, "rev-vdW-DF2 against r²SCAN+rVV10": {"on_each_member's_sign": {"agree": 9, "disagree": 0}, "on_each_pair's_order": {"agree": 30, "disagree": 0, "too_close_to_tell": 6}, "mean_difference": -0.179, "mean_absolute_difference_as_percent_of_the_mean_size": 8.8, "mean_absolute_difference_in_changes_between_members_as_percent_of_their_mean_size": 18.7}, "ωB97M-V against r²SCAN+rVV10": {"on_each_member's_sign": {"agree": 9, "disagree": 0}, "on_each_pair's_order": {"agree": 32, "disagree": 0, "too_close_to_tell": 4}, "mean_difference": 0.178, "mean_absolute_difference_as_percent_of_the_mean_size": 8.8, "mean_absolute_difference_in_changes_between_members_as_percent_of_their_mean_size": 5.9}, "RPBE against r²SCAN+rVV10": {"on_each_member's_sign": {"agree": 9, "disagree": 0}, "on_each_pair's_order": {"agree": 28, "disagree": 3, "too_close_to_tell": 5}, "mean_difference": -0.156, "mean_absolute_difference_as_percent_of_the_mean_size": 18.4, "mean_absolute_difference_in_changes_between_members_as_percent_of_their_mean_size": 54.3}}}, {"quantity": "the saddle's energy from the gas, in eV", "methods_and_checks": ["Plane-wave PAW DFT on slabs in the DFT code, with no zero-point terms. A learned potential proposed the structures, r²SCAN+rVV10 converged them, and any other method is a single point on those. This sort of step hasn't been checked against measurements. Where 17 of our saddles' energies from the gas were set against experiments, mostly for small molecules on silicon and metals, r²SCAN+rVV10 was off by 0.38 eV on average (70% of their mean size), and too low in 16. On the same structures the error was 0.30 eV (55%) in rev-vdW-DF2, 0.28 eV (51%) in RPBE. RPBE has no dispersion term, so can put a state that dispersion binds, as it does a large adsorbed molecule, far too high. The methods' agreement is therefore also counted without it."], "members": [{"member": "Al(CH₃)₃(g) + H* → Al(CH₃)₂* + CH₄(g)", "note": "Its own record lists a doubt.", "r²SCAN+rVV10": -0.1, "HSE06-D3(BJ)": -0.19, "rev-vdW-DF2": 0.05, "RPBE": 0.85, "ωB97M-V": 0.06}, {"member": "AlCl₃(g) + H* → AlCl₂* + HCl(g)", "note": "The path rises with no saddle."}, {"member": "B(C₂H₅)₃(g) + H* → B(C₂H₅)₂* + C₂H₆(g)", "note": "Its own record lists a doubt. Its barrier is out of a deeper well, in which a ligand has passed to the surface.", "r²SCAN+rVV10": -0.7, "HSE06-D3(BJ)": -0.9, "rev-vdW-DF2": -0.42, "RPBE": 1.04, "ωB97M-V": -0.81}, {"member": "Ga(CH₃)₃(g) + H* → Ga(CH₃)₂* + CH₄(g)", "note": "Its own record lists a doubt. Its barrier is out of a deeper well, in which a ligand has passed to the surface.", "r²SCAN+rVV10": -0.11, "HSE06-D3(BJ)": -0.25, "rev-vdW-DF2": 0.12, "RPBE": 1.01, "ωB97M-V": -0.1}, {"member": "GaCl₃(g) + H* → GaCl₂* + HCl(g)", "note": "Its own record lists a doubt. Its saddle is very loose, or another motion's.", "r²SCAN+rVV10": -0.04, "HSE06-D3(BJ)": -0.21, "rev-vdW-DF2": 0.12, "RPBE": 1.06, "ωB97M-V": -0.1}, {"member": "GeH₄(g) + H* → GeH₃* + H₂(g)", "r²SCAN+rVV10": 1.48, "HSE06-D3(BJ)": 1.37, "rev-vdW-DF2": 1.53, "RPBE": 1.97, "ωB97M-V": 1.6}, {"member": "In(CH₃)₃(g) + H* → In(CH₃)₂* + CH₄(g)", "r²SCAN+rVV10": 0.4, "HSE06-D3(BJ)": 0.36, "rev-vdW-DF2": 0.55, "RPBE": 1.43, "ωB97M-V": 0.62}, {"member": "Mg(C₅H₅)₂(g) + H* → MgC₅H₅* + C₅H₆(g)", "note": "Only a part of the step has a saddle."}, {"member": "SiH₂Cl₂(g) + H* → SiH₂Cl* + HCl(g)", "note": "Only a later part of the step has a saddle."}, {"member": "SiH₄(g) + H* → SiH₃* + H₂(g)", "note": "No path was found."}, {"member": "Zn(C₂H₅)₂(g) + H* → ZnC₂H₅* + C₂H₆(g)", "note": "Its own record lists a doubt.", "r²SCAN+rVV10": 0.74, "HSE06-D3(BJ)": 0.68, "rev-vdW-DF2": 0.95, "RPBE": 1.94, "ωB97M-V": 0.91}], "agreement": {"margin": 0.03, "all methods but RPBE": {"on_each_member's_sign": {"agree": 4, "disagree": 3}, "on_each_pair's_order": {"agree": 18, "disagree": 2, "too_close_to_tell": 1}}, "all methods": {"on_each_member's_sign": {"agree": 3, "disagree": 4}, "on_each_pair's_order": {"agree": 14, "disagree": 3, "too_close_to_tell": 4}}, "HSE06-D3(BJ) against r²SCAN+rVV10": {"on_each_member's_sign": {"agree": 7, "disagree": 0}, "on_each_pair's_order": {"agree": 19, "disagree": 0, "too_close_to_tell": 2}, "mean_difference": -0.116, "mean_absolute_difference_as_percent_of_the_mean_size": 22.7, "mean_absolute_difference_in_changes_between_members_as_percent_of_their_mean_size": 8.6}, "rev-vdW-DF2 against r²SCAN+rVV10": {"on_each_member's_sign": {"agree": 4, "disagree": 3}, "on_each_pair's_order": {"agree": 19, "disagree": 0, "too_close_to_tell": 2}, "mean_difference": 0.176, "mean_absolute_difference_as_percent_of_the_mean_size": 34.5, "mean_absolute_difference_in_changes_between_members_as_percent_of_their_mean_size": 10.4}, "ωB97M-V against r²SCAN+rVV10": {"on_each_member's_sign": {"agree": 6, "disagree": 1}, "on_each_pair's_order": {"agree": 18, "disagree": 1, "too_close_to_tell": 2}, "mean_difference": 0.0729, "mean_absolute_difference_as_percent_of_the_mean_size": 23.8, "mean_absolute_difference_in_changes_between_members_as_percent_of_their_mean_size": 18.3}, "RPBE against r²SCAN+rVV10": {"on_each_member's_sign": {"agree": 3, "disagree": 4}, "on_each_pair's_order": {"agree": 16, "disagree": 1, "too_close_to_tell": 4}, "mean_difference": 1.09, "mean_absolute_difference_as_percent_of_the_mean_size": 213.7, "mean_absolute_difference_in_changes_between_members_as_percent_of_their_mean_size": 49.7}}}, {"quantity": "the adsorption energy, in eV", "methods_and_checks": ["Plane-wave PAW DFT on slabs in the DFT code, with no zero-point terms. A learned potential proposed the structures, r²SCAN+rVV10 converged them, and any other method is a single point on those. This sort of step hasn't been checked against measurements. Where 17 of our saddles' energies from the gas were set against experiments, mostly for small molecules on silicon and metals, r²SCAN+rVV10 was off by 0.38 eV on average (70% of their mean size), and too low in 16. On the same structures the error was 0.30 eV (55%) in rev-vdW-DF2, 0.28 eV (51%) in RPBE. RPBE has no dispersion term, so can put a state that dispersion binds, as it does a large adsorbed molecule, far too high. The methods' agreement is therefore also counted without it."], "members": [{"member": "Al(CH₃)₃(g) + H* → Al(CH₃)₂* + CH₄(g)", "note": "Its own record lists a doubt. In its adsorbed state a bond of the surface's own has already changed.", "r²SCAN+rVV10": -1.04, "HSE06-D3(BJ)": -1.2, "rev-vdW-DF2": -0.8, "RPBE": 0.03, "ωB97M-V": -1.12}, {"member": "AlCl₃(g) + H* → AlCl₂* + HCl(g)", "note": "Its own record lists a doubt. In its adsorbed state a bond of the surface's own has already changed.", "r²SCAN+rVV10": -3.5, "HSE06-D3(BJ)": -3.77, "rev-vdW-DF2": -3.01, "RPBE": -1.97, "ωB97M-V": -3.68}, {"member": "B(C₂H₅)₃(g) + H* → B(C₂H₅)₂* + C₂H₆(g)", "note": "Its own record lists a doubt. In its adsorbed state a bond of the surface's own has already changed. Its barrier is out of a deeper well, in which a ligand has passed to the surface.", "r²SCAN+rVV10": -1.39, "HSE06-D3(BJ)": -1.63, "rev-vdW-DF2": -1.21, "RPBE": 0.2, "ωB97M-V": -1.52}, {"member": "Ga(CH₃)₃(g) + H* → Ga(CH₃)₂* + CH₄(g)", "note": "Its own record lists a doubt. Its barrier is out of a deeper well, in which a ligand has passed to the surface.", "r²SCAN+rVV10": -0.9, "HSE06-D3(BJ)": -1.05, "rev-vdW-DF2": -0.74, "RPBE": 0.06, "ωB97M-V": -0.86}, {"member": "GaCl₃(g) + H* → GaCl₂* + HCl(g)", "note": "Its own record lists a doubt. In its adsorbed state a bond of the surface's own has already changed.", "r²SCAN+rVV10": -3.34, "HSE06-D3(BJ)": -3.57, "rev-vdW-DF2": -2.83, "RPBE": -1.76, "ωB97M-V": -3.49}, {"member": "GeH₄(g) + H* → GeH₃* + H₂(g)", "r²SCAN+rVV10": -0.29, "HSE06-D3(BJ)": -0.39, "rev-vdW-DF2": -0.21, "RPBE": 0.25, "ωB97M-V": -0.36}, {"member": "In(CH₃)₃(g) + H* → In(CH₃)₂* + CH₄(g)", "r²SCAN+rVV10": -0.93, "HSE06-D3(BJ)": -1.09, "rev-vdW-DF2": -0.77, "RPBE": 0.03, "ωB97M-V": -0.92}, {"member": "Mg(C₅H₅)₂(g) + H* → MgC₅H₅* + C₅H₆(g)", "note": "Its own record lists a doubt. In its adsorbed state a bond of the surface's own has already changed.", "r²SCAN+rVV10": -1.02, "HSE06-D3(BJ)": -1.26, "rev-vdW-DF2": -0.81, "RPBE": 0.65, "ωB97M-V": -1.2}, {"member": "SiH₂Cl₂(g) + H* → SiH₂Cl* + HCl(g)", "note": "Its own record lists a doubt. Its path starts with one bond already parted, for which no saddle was located. Its barrier is out of a deeper well, in which a ligand has passed to the surface.", "r²SCAN+rVV10": -0.37, "HSE06-D3(BJ)": -0.51, "rev-vdW-DF2": -0.3, "RPBE": 0.28, "ωB97M-V": -0.42}, {"member": "SiH₄(g) + H* → SiH₃* + H₂(g)", "r²SCAN+rVV10": -0.25, "HSE06-D3(BJ)": -0.34, "rev-vdW-DF2": -0.21, "RPBE": 0.17, "ωB97M-V": -0.29}, {"member": "Zn(C₂H₅)₂(g) + H* → ZnC₂H₅* + C₂H₆(g)", "note": "Its own record lists a doubt.", "r²SCAN+rVV10": -0.72, "HSE06-D3(BJ)": -0.82, "rev-vdW-DF2": -0.49, "RPBE": 0.54, "ωB97M-V": -0.74}], "agreement": {"margin": 0.03, "all methods but RPBE": {"on_each_member's_sign": {"agree": 11, "disagree": 0}, "on_each_pair's_order": {"agree": 51, "disagree": 0, "too_close_to_tell": 4}}, "all methods": {"on_each_member's_sign": {"agree": 2, "disagree": 7, "too_close_to_tell": 2}, "on_each_pair's_order": {"agree": 35, "disagree": 15, "too_close_to_tell": 5}}, "HSE06-D3(BJ) against r²SCAN+rVV10": {"on_each_member's_sign": {"agree": 11, "disagree": 0}, "on_each_pair's_order": {"agree": 53, "disagree": 0, "too_close_to_tell": 2}, "mean_difference": -0.171, "mean_absolute_difference_as_percent_of_the_mean_size": 13.7, "mean_absolute_difference_in_changes_between_members_as_percent_of_their_mean_size": 6.4}, "rev-vdW-DF2 against r²SCAN+rVV10": {"on_each_member's_sign": {"agree": 11, "disagree": 0}, "on_each_pair's_order": {"agree": 51, "disagree": 0, "too_close_to_tell": 4}, "mean_difference": 0.215, "mean_absolute_difference_as_percent_of_the_mean_size": 17.2, "mean_absolute_difference_in_changes_between_members_as_percent_of_their_mean_size": 14.6}, "ωB97M-V against r²SCAN+rVV10": {"on_each_member's_sign": {"agree": 11, "disagree": 0}, "on_each_pair's_order": {"agree": 53, "disagree": 0, "too_close_to_tell": 2}, "mean_difference": -0.0773, "mean_absolute_difference_as_percent_of_the_mean_size": 6.9, "mean_absolute_difference_in_changes_between_members_as_percent_of_their_mean_size": 7.6}, "RPBE against r²SCAN+rVV10": {"on_each_member's_sign": {"agree": 2, "disagree": 7, "too_close_to_tell": 2}, "on_each_pair's_order": {"agree": 35, "disagree": 14, "too_close_to_tell": 6}, "mean_difference": 1.11, "mean_absolute_difference_as_percent_of_the_mean_size": 88.9, "mean_absolute_difference_in_changes_between_members_as_percent_of_their_mean_size": 45.5}}}, {"quantity": "the reaction energy, in eV", "methods_and_checks": ["Plane-wave PAW DFT on slabs in the DFT code, with no zero-point terms. A learned potential proposed the structures, r²SCAN+rVV10 converged them, and any other method is a single point on those. This sort of step hasn't been checked against measurements. Where 17 of our saddles' energies from the gas were set against experiments, mostly for small molecules on silicon and metals, r²SCAN+rVV10 was off by 0.38 eV on average (70% of their mean size), and too low in 16. On the same structures the error was 0.30 eV (55%) in rev-vdW-DF2, 0.28 eV (51%) in RPBE. RPBE has no dispersion term, so can put a state that dispersion binds, as it does a large adsorbed molecule, far too high. The methods' agreement is therefore also counted without it."], "members": [{"member": "Al(CH₃)₃(g) + H* → Al(CH₃)₂* + CH₄(g)", "note": "Its own record lists a doubt.", "r²SCAN+rVV10": -1.28, "HSE06-D3(BJ)": -1.37, "rev-vdW-DF2": -1.21, "RPBE": -0.87, "ωB97M-V": -1.29}, {"member": "AlCl₃(g) + H* → AlCl₂* + HCl(g)", "note": "Its own record lists a doubt.", "r²SCAN+rVV10": 0.3, "HSE06-D3(BJ)": 0.08, "rev-vdW-DF2": 0.33, "RPBE": 0.73, "ωB97M-V": 0.28}, {"member": "B(C₂H₅)₃(g) + H* → B(C₂H₅)₂* + C₂H₆(g)", "note": "Its own record lists a doubt. Its barrier is out of a deeper well, in which a ligand has passed to the surface.", "r²SCAN+rVV10": -1.38, "HSE06-D3(BJ)": -1.5, "rev-vdW-DF2": -1.29, "RPBE": -0.67, "ωB97M-V": -1.46}, {"member": "Ga(CH₃)₃(g) + H* → Ga(CH₃)₂* + CH₄(g)", "note": "Its own record lists a doubt. Its barrier is out of a deeper well, in which a ligand has passed to the surface.", "r²SCAN+rVV10": -0.89, "HSE06-D3(BJ)": -0.98, "rev-vdW-DF2": -0.84, "RPBE": -0.52, "ωB97M-V": -0.87}, {"member": "GaCl₃(g) + H* → GaCl₂* + HCl(g)", "note": "Its own record lists a doubt.", "r²SCAN+rVV10": 0.3, "HSE06-D3(BJ)": 0.15, "rev-vdW-DF2": 0.32, "RPBE": 0.67, "ωB97M-V": 0.26}, {"member": "GeH₄(g) + H* → GeH₃* + H₂(g)", "r²SCAN+rVV10": 0.05, "HSE06-D3(BJ)": -0.01, "rev-vdW-DF2": 0.04, "RPBE": 0.29, "ωB97M-V": 0.06}, {"member": "In(CH₃)₃(g) + H* → In(CH₃)₂* + CH₄(g)", "r²SCAN+rVV10": -0.85, "HSE06-D3(BJ)": -0.92, "rev-vdW-DF2": -0.79, "RPBE": -0.42, "ωB97M-V": -0.79}, {"member": "Mg(C₅H₅)₂(g) + H* → MgC₅H₅* + C₅H₆(g)", "note": "Its own record lists a doubt.", "r²SCAN+rVV10": 0.72, "HSE06-D3(BJ)": 0.56, "rev-vdW-DF2": 0.59, "RPBE": 0.81, "ωB97M-V": 0.62}, {"member": "SiH₂Cl₂(g) + H* → SiH₂Cl* + HCl(g)", "note": "Its own record lists a doubt. Its barrier is out of a deeper well, in which a ligand has passed to the surface.", "r²SCAN+rVV10": -0.11, "HSE06-D3(BJ)": -0.29, "rev-vdW-DF2": -0.01, "RPBE": 0.52, "ωB97M-V": -0.27}, {"member": "SiH₄(g) + H* → SiH₃* + H₂(g)", "r²SCAN+rVV10": -0.5, "HSE06-D3(BJ)": -0.56, "rev-vdW-DF2": -0.49, "RPBE": -0.2, "ωB97M-V": -0.51}, {"member": "Zn(C₂H₅)₂(g) + H* → ZnC₂H₅* + C₂H₆(g)", "note": "Its own record lists a doubt.", "r²SCAN+rVV10": -0.95, "HSE06-D3(BJ)": -0.98, "rev-vdW-DF2": -0.87, "RPBE": -0.69, "ωB97M-V": -0.89}], "agreement": {"margin": 0.03, "all methods but RPBE": {"on_each_member's_sign": {"agree": 9, "disagree": 0, "too_close_to_tell": 2}, "on_each_pair's_order": {"agree": 53, "disagree": 0, "too_close_to_tell": 2}}, "all methods": {"on_each_member's_sign": {"agree": 9, "disagree": 1, "too_close_to_tell": 1}, "on_each_pair's_order": {"agree": 50, "disagree": 3, "too_close_to_tell": 2}}, "HSE06-D3(BJ) against r²SCAN+rVV10": {"on_each_member's_sign": {"agree": 10, "disagree": 0, "too_close_to_tell": 1}, "on_each_pair's_order": {"agree": 53, "disagree": 0, "too_close_to_tell": 2}, "mean_difference": -0.112, "mean_absolute_difference_as_percent_of_the_mean_size": 16.8, "mean_absolute_difference_in_changes_between_members_as_percent_of_their_mean_size": 8.3}, "rev-vdW-DF2 against r²SCAN+rVV10": {"on_each_member's_sign": {"agree": 10, "disagree": 0, "too_close_to_tell": 1}, "on_each_pair's_order": {"agree": 53, "disagree": 0, "too_close_to_tell": 2}, "mean_difference": 0.0336, "mean_absolute_difference_as_percent_of_the_mean_size": 8.9, "mean_absolute_difference_in_changes_between_members_as_percent_of_their_mean_size": 8.2}, "ωB97M-V against r²SCAN+rVV10": {"on_each_member's_sign": {"agree": 11, "disagree": 0}, "on_each_pair's_order": {"agree": 53, "disagree": 0, "too_close_to_tell": 2}, "mean_difference": -0.0245, "mean_absolute_difference_as_percent_of_the_mean_size": 7.8, "mean_absolute_difference_in_changes_between_members_as_percent_of_their_mean_size": 9.3}, "RPBE against r²SCAN+rVV10": {"on_each_member's_sign": {"agree": 10, "disagree": 1}, "on_each_pair's_order": {"agree": 51, "disagree": 2, "too_close_to_tell": 2}, "mean_difference": 0.385, "mean_absolute_difference_as_percent_of_the_mean_size": 57.8, "mean_absolute_difference_in_changes_between_members_as_percent_of_their_mean_size": 23.6}}}]}